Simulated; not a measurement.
{"material": "amorphous Sn₆₀In₂₆Ga₁₄ oxide", "nominal_atomic_percent": {"Ga": 5.0, "In": 9.29, "O": 64.29, "Sn": 21.43}, "how_its_cells_were_made": "The learned potential PET-MAD-S 1.6 cooled 6 melts of about 98 atoms (starting temperature 3400 to 3700 K) at 76 to 81 K/ps, with its pressure corrected to DFT's, to 45% of their starting temperature, and then to 300 K in a few ps. VASP, in r²SCAN+rVV10 without spin, then relaxed each glass's atoms and volume at 0 K. Springs kept the hot anions from pairing. So fast a quench leaves more disorder than a real glass has, and the composition may really crystallise or unmix.", "cell": "Number 6 of 6. One cell's values scatter about the glass's.", "atoms_in_the_cell": {"Ga": 5, "In": 9, "O": 63, "Sn": 21}, "structure": {"method": "A learned potential's quench, last relaxed in r²SCAN+rVV10 by our DFT code.", "cubic_cell_side_angstrom": 10.716, "positions_angstrom": {"Ga": [[5.65, 4.66, 4.12], [5.59, 2.06, 3.16], [2.87, 0.14, 2.42], [8.24, 2.02, 1.95], [8.37, 9.83, 0.84]], "In": [[1.46, 9.84, 6.13], [0.38, 4.81, 9.88], [10.38, 0.06, 8.59], [3.18, 4.11, 1.78], [0.38, 1.5, 0.55], [8.1, 6.08, 1.9], [6.24, 7.78, 10.13], [8.17, 2.61, 9.14], [5.08, 2.02, 7.64]], "O": [[1.57, 8.77, 10.49], [3.87, 0.91, 6.29], [6.48, 6.13, 3.37], [7.8, 3.86, 1.43], [10.13, 3.2, 8.79], [1.76, 4.36, 3.45], [9.96, 6.89, 5.65], [0.32, 9.26, 4.38], [6.62, 0.38, 5.98], [4.74, 4.07, 7.67], [10.08, 2.33, 2.69], [0.64, 7.5, 1.86], [4.97, 2.97, 4.75], [3.6, 0.31, 0.68], [8.52, 5.67, 7.37], [5.4, 9.28, 7.22], [3.58, 6.31, 2.07], [6.18, 2.32, 9.91], [6.38, 6.18, 0.66], [7.4, 2.3, 3.74], [1.4, 0.74, 9.63], [9.33, 0.46, 5.15], [8.8, 0.07, 2.33], [9.85, 9.84, 10.41], [6.39, 1.29, 1.69], [5.25, 3.83, 2.34], [9.61, 3.02, 5.94], [3.09, 2.13, 2.65], [1.76, 6.93, 4.41], [9.02, 1.71, 0.18], [1.77, 0.56, 4.47], [0.49, 4.87, 6.44], [1.02, 0.15, 1.97], [2.38, 3.28, 5.97], [7.8, 8.26, 8.67], [6.73, 9.83, 10.67], [2.86, 6.16, 7.16], [0.76, 1.01, 7.06], [7.05, 2.75, 7.19], [5.57, 8.58, 4.15], [4.08, 5.66, 4.65], [4.52, 0.46, 3.69], [2.22, 6.03, 10.3], [10.61, 9.07, 7.45], [4.55, 0.47, 8.98], [1.9, 3.84, 8.67], [8.39, 0.59, 8.14], [10.01, 5.37, 0.93], [3.4, 8.71, 5.47], [3.13, 8.92, 2.45], [7.21, 4.69, 5.39], [5.89, 6.74, 6.37], [4.18, 4.14, 10.59], [4.2, 8.55, 10.37], [10.34, 6.76, 9.21], [8.6, 7.66, 3.4], [8.11, 8.56, 6.09], [4.98, 6.54, 8.77], [1.22, 3.47, 0.81], [8.52, 7.92, 0.77], [9.73, 5.28, 3.64], [2.71, 9.13, 7.86], [7.17, 4.57, 9.28]], "Sn": [[4.14, 7.71, 7.27], [10.48, 0.32, 3.57], [4.93, 10.14, 5.35], [8.02, 1.84, 5.57], [2.9, 10.09, 9.61], [2.78, 7.6, 0.81], [5.47, 0.66, 0.07], [6.15, 4.19, 0.33], [10.59, 7.45, 3.78], [10.44, 7.94, 0.11], [2.2, 5.23, 5.39], [3.44, 5.08, 8.92], [0.71, 2.97, 7.22], [3.7, 7.49, 3.76], [9.4, 7.48, 7.53], [7.33, 9.79, 7.43], [3.15, 2.0, 4.69], [6.54, 5.03, 7.39], [9.31, 4.95, 5.62], [0.08, 4.17, 2.37], [7.1, 7.43, 4.77]]}}, "density": {"method": "The volume that VASP's r²SCAN+rVV10 gave after the learned potential's quench.", "known_error": "It was 4% from the measured density (root mean square) in 45 oxide glasses and dense films.", "g_per_cm3": 6.59}, "thermal_conductivity": {"method": "Calculated by the harmonic theory of Allen and Feldman, in r²SCAN+rVV10 without spin, by our plane-wave PAW DFT code. That relaxed the cell's atoms again at its volume, to 0.003 eV/Å, and found its force constants by perturbation theory, at 500 eV and Γ. They were interpolated to 4×4×4 wavevectors, with the long-ranged forces of the Born charges. A mode's diffusivity sums its couplings to the others by the heat flux, and we gave that sum's delta function a Gaussian's standard deviation of 1.1 meV, which is four spacings of the lower half of the modes. The modes have Bose–Einstein statistics, and the structure is frozen at every temperature. Anharmonicity, the long free paths of sound waves, any electrons' heat and a film's interfaces are left out.", "known_error": "It usually reads low, and it failed its check on films. For about 55 bulk oxide glasses at room temperature, it gave a median 0.8 of the measured value, and 0.65 to 1.1 for eight in ten. About a quarter of those were measured as diffusivities, which we multiplied by our own heat capacities. For 19 oxide and nitride films the median was 0.8 too, but that range was 0.5 to 1.6, and it predicted the changes between one laboratory's films no better than assuming none. In–Zn and In–Ga–Zn oxides read 0.45 to 0.75, and no oxide of Hf or Zr could be checked. Other temperatures are nearly unchecked, and the cold values can be much lower still, as Si₃N₄'s was at 100 K.", "at_300_k_w_per_m_k": 0.851, "along_x_y_and_z_at_300_k_w_per_m_k": [0.853, 0.868, 0.831], "by_temperature_w_per_m_k": {"100 K": 0.448, "150 K": 0.603, "200 K": 0.715, "250 K": 0.794, "300 K": 0.851, "400 K": 0.92, "500 K": 0.958, "600 K": 0.981}}, "dielectric_response": {"method": "Perturbation theory in r²SCAN+rVV10 by our DFT code, on a shifted 2×2×2 mesh, with the ions' part from the harmonic modes at Γ. One soft mode can dominate that part in a cell.", "known_error": "These weren't themselves checked against measurements. In 356 oxide cells both constants were a median 2% above those of a method in VASP, whose static constant erred by about 25% against measured oxides. That one was 1.6 to 1.8 times too high for five of nine films with much La or Zr, and only 0.4 to 0.6 of the four highest measured constants, those of Nb₂O₅, SrTa₂O₆, LaLuO₃ and a bismuth borate.", "electronic_dielectric_constant": 4.3, "static_dielectric_constant": 15.1, "mean_born_charges_e": {"Ga": 3.19, "In": 3.43, "O": -2.1, "Sn": 4.06}}, "run_times": ["r²SCAN+rVV10 relaxation, perturbation theory with a field and Allen–Feldman sums in our DFT code (98 atoms): 773 s on 16 vCPUs (AMD EPYC)."]}